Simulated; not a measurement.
{"formula": "Hf3Pd2In3", "space_group": "P-62m", "property": "relaxed structure and formation energy", "method": {"name": "r²SCAN", "program": "dft", "known_error": "On alloys and other crystals with few anions or none in our tests, it missed measured formation enthalpies by 0.05 eV per atom and volumes by 1.5% on average. Its competing phases and elements may have used any of our builds. Put on one zero, their energies agreed within 0.13 meV per atom in nine of ten, but about one magnetic run in fifty ended in another state."}, "notes": ["A learned potential took the relaxation's first steps, and DFT finished it. No distortion of lower symmetry was looked for, except any that an order of spins or orbitals brings, so the crystal may be unstable against one.", "The values with spin–orbit coupling rest on a further run, with no atom moved. All the others leave it out.", "The hull is built from a list of measured and predicted phases of these elements, in the same method. Most of those were relaxed by a learned potential and then loosely by DFT, which in a few left the potential's cell as it was.", "In our tests the cohesive energies of 22 transition metals missed by 0.4 eV per atom on average, and a compound carries its elements' errors in proportion.", "The states at the Fermi level are averaged over about 0.1 eV.", "The formation energy is relative to hcp Hf, fcc Pd (ferromagnetic in r²SCAN, unlike the real metal; the moments lower that metal by about 10 meV per Pd atom) and tetragonal In.", "Our list of phases has no other structure of this formula, so none was compared."], "structure": {"cell": {"a": 7.45, "c": 3.331}, "sites": [["Hf", "3f", 0.4129, 0, 0], ["Pd", "2d", "1/3", "2/3", 0.5], ["In", "3g", 0.765, 0, 0.5]], "relaxed_in": "r²SCAN", "before_relaxation": {"source": "a calculated one from the Alexandria database", "space_group": "P-62m", "cell": {"a": 7.547, "c": 3.294}, "sites": [["Hf", "3f", 0.4107, 0, 0], ["Pd", "2d", "1/3", "2/3", 0.5], ["In", "3g", 0.7652, 0, 0.5]]}}, "values": {"formation_energy_eV_per_atom": -0.508, "energy_above_hull_meV_per_atom": 15, "cohesive_energy_eV_per_atom": 4.82, "band_gap_eV": 0.0, "states_at_fermi_level_per_eV_per_atom": 0.58, "unenhanced_sommerfeld_coefficient_mJ_per_K2_per_mol_of_atoms": 1.36, "density_g_per_cm3": 11.33, "volume_Å3_per_atom": 20.01, "magnetic_order": "none", "formation_energy_with_spin_orbit_eV_per_atom": -0.51, "band_gap_with_spin_orbit_eV": 0.0, "states_at_fermi_level_with_spin_orbit_per_eV_per_atom": 0.56, "dimensions_of_bonding": 3, "is_polar": false, "nearest_neighbours_Å": {"Hf–Pd": 2.8, "Pd–In": 2.92}, "neighbours": {"Hf": "4 Pd at 2.80 Å, 6 In (2 at 3.11 and 4 at 3.15 Å) and 2 Hf at 3.33 Å", "Pd": "6 Hf at 2.80 Å, 3 In at 2.92 Å and 2 Pd at 3.33 Å", "In": "2 Pd at 2.92 Å, 4 In (2 at 3.03 and 2 at 3.33 Å) and 6 Hf (2 at 3.11 and 4 at 3.15 Å)"}, "lowest_mixture_of_other_formulas": [{"formula": "Hf2Pd2In", "space_group": "P4_2/mnm", "share_of_atoms": 0.625, "formation_energy_eV_per_atom": -0.685, "structure_is_from": "the Materials Project"}, {"formula": "Hf2In5", "space_group": "P4/mbm", "share_of_atoms": 0.292, "formation_energy_eV_per_atom": -0.251, "structure_is_from": "the Materials Project"}, {"formula": "HfIn", "space_group": "P4/mmm", "share_of_atoms": 0.083, "formation_energy_eV_per_atom": -0.257, "structure_is_by_analogy": true}], "energy_above_that_mixture_meV_per_atom": 15}, "notes_on_the_results": {"notes": ["The relaxed crystal is itself among the listed phases, one from Alexandria.", "No lower state came from starting with parallel or opposed spins."]}, "run_times": {"relaxation_and_ground_state": ["The learned potential PET-MAD, first guess at the structure, which DFT may not use (8 atoms): 9 s on 4 vCPUs (Intel Xeon).", "r²SCAN single point, 11 runs: from 10 s (8 atoms, 275 k-points, light settings) to 85 s (16 atoms, 150 k-points, spin-polarised, light settings) on 4 vCPUs, summing to 4.4 min.", "r²SCAN single point, 3 runs (16 atoms, spin-polarised, light settings): from 23 s (216 k-points) to 62 s (198 k-points) on 16 vCPUs, summing to 1.8 min.", "r²SCAN relaxation (8 atoms, 300 k-points, 6 steps): 75 s on 4 vCPUs (Intel Xeon Platinum 8259CL).", "r²SCAN single point with band energies (8 atoms, 324 k-points, bands at 144 k-points): 55 s on 4 vCPUs (Intel Xeon).", "r²SCAN single point with density of states (8 atoms, 144 k-points, 1,152-point k-mesh for the density of states): 13 s on 4 vCPUs (AMD EPYC 9R45).", "r²SCAN+SOC single point with density of states (8 atoms, 144 k-points, 1,152-point k-mesh for the density of states): 2.1 min on 4 vCPUs (Intel Xeon).", "Together these used 65 vCPU-minutes."]}}